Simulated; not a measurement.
{"property": "migration barrier of a dopant or an impurity", "host": "SiC", "host_structure": "4H", "guest": "Au", "defect": "interstitial Au", "charge": 1, "unpaired_electrons": 0, "choice_of_charge": "A rough first look in r²SCAN tried the charges +3, +1, 0 and −1. This one was taken as the lowest of those over part of the gap. It needn't be the stable one at a given Fermi level.", "definition": "The highest point of the lowest path that was found on which the guest can travel without end in at least one direction, counted from the defect's lowest form (a form is a relaxed local minimum), at a fixed charge and spin. As for diffusion in equilibrium, the path needn't pass through that form, though a guest that starts there has to get out of it first. The guest may take a host atom's site while that atom stays beside it (within 3.3 Å for the lowest form, unless the path has a lower one, and about 4.7 Å on the way, or 0.3 Å more in the larger cell). It leaves out the energy to form the defect, and any trapping at others.", "method": "Plane-wave PAW DFT in our DFT code, on the host's r²SCAN lattice, with the supercell fixed and all atoms free. Forms were relaxed from many starts and joined by climbing-image elastic bands, in r²SCAN at 420 eV, in 96 sites with one mean-value k-point. The search then went on from its low forms and hops in 400 sites with one mean-value k-point. In all it took 178 relaxations and 141 bands in r²SCAN. r²SCAN's barrier is from single points on the deciding structures, at 520 eV with 2×2×2 k-points. HSE06's adds to each of those the change from r²SCAN to HSE06 in the 96-site cell, where both relaxed the forms and the bands. HSE06 had no search of its own. The barrier has no spin polarisation. Single points at 420 eV, with the searches' k-points, then tested the lowest form and the highest saddle against r²SCAN's triplet and, if that lay under 2.5 eV above, against a start with opposite spins. Warnings about magnetism can come from those. A charged cell has a uniform background, and no correction, which would nearly cancel in a barrier. There is no zero-point, thermal, spin–orbit or added dispersion term.", "known_errors": "Against measured barriers of interstitials, r²SCAN missed 13 in covalent semiconductors, mostly silicon, by 0.11 eV on average (at worst 0.75 too low); 5 of H, Li and He in TiO₂, SnO₂ and In₂O₃ by 0.42 eV on average (at worst 1.15 too low); and 10 loosely measured ones, most in nitrides, by 0.43 eV on average (at worst 1.15 too low). HSE06 did about as well. None was of a halogen or in HfO₂, ZrO₂ or Al₂O₃, and a measured barrier can include trapping or be along a harder direction. The search can miss a lower form or path. A second one, with other random starts and twice the effort, moved 3 of 97 barriers by over 0.1 eV. VASP, on the same structures, came within 0.02 eV of 18 r²SCAN barriers of closed-shell defects in hosts with a gap, on average, and 0.11 at worst.", "migration_barrier_eV": {"r2SCAN": 0.9, "HSE06": 0.86}, "r2SCAN_barrier_is_for_travel": "within the (0 0 1) plane", "directions": {"about": "These are r²SCAN's as relaxed, and those by extent count from form A. Directions and planes are in the conventional cell, and stand for their equivalents, which together may span more dimensions than one path does. All but the lowest had a lighter search, and so are upper bounds.", "r2SCAN_barriers_by_extent_of_travel_eV": {"within the (0 0 1) plane": 0.9, "in all three dimensions": 1.79}}, "path": {"about": "Structures and energies here are r²SCAN's as relaxed, before the final single points, and energies count from form A. A letter stands for all of a form's copies by symmetry, and a hop may be taken either way. Up to five of the lowest forms are listed, with those on the path. Other atoms than those named may lie well off their sites.", "forms": {"A": {"r2SCAN_energy_eV": 0.0, "is": "Au between the sites, with a displaced Si atom 2.1 Å from it. Nearest to the guest are 2 C at 1.94 to 2.05 Å and 1 Si at 2.13 Å."}, "B": {"r2SCAN_energy_eV": 0.09, "is": "Au 0.4 Å from a site of Si, with a displaced Si atom 2.3 Å from it. Nearest to the guest are 2 C at 2.05 Å, 1 Si at 2.26 Å and 2 C at 2.45 Å."}, "C": {"r2SCAN_energy_eV": 0.36, "is": "Au between the sites. Nearest to the guest are 2 C at 1.98 to 2.03 Å, 3 Si at 2.14 to 2.37 Å and 1 C at 2.25 Å."}, "D": {"r2SCAN_energy_eV": 0.46, "is": "Au 0.4 Å from a site of Si, with a displaced Si atom 2.2 Å from it. Nearest to the guest are 2 C at 2.07 Å, 1 Si at 2.24 Å and 2 C at 2.34 to 2.53 Å."}, "E": {"r2SCAN_energy_eV": 0.6, "is": "Au between the sites. Nearest to the guest are 2 C at 2.01 to 2.02 Å, 3 Si at 2.17 to 2.42 Å and 1 C at 2.37 Å."}, "F": {"r2SCAN_energy_eV": 0.68, "is": "Au between the sites. Nearest to the guest are 2 C at 1.97 to 2.02 Å, 1 Si at 2.13 Å, 2 C at 2.38 to 2.43 Å and 1 Si at 2.41 Å."}}, "hops": [{"hop": 1, "between": ["A", "F"], "largest_moves": "Au by 1.4 Å and Si by 1.1 Å", "r2SCAN_energies_along_it_eV": [-0.01, 0.2, 0.7, 0.9, 0.8, 0.68], "is_the_highest": true}, {"hop": 2, "between": ["F", "F"], "largest_moves": "Si by 0.9 Å", "r2SCAN_energies_along_it_eV": [0.71, 0.77, 0.83, 0.77, 0.72]}, {"hop": 3, "between": ["A", "A"], "largest_moves": "Au by 1.3 Å", "r2SCAN_energies_along_it_eV": [-0.01, 0.15, 0.54, 0.16, 0.0]}], "a_sequence_of_hops_that_repeats": [1, 2, 1, 3], "at_the_highest_saddle": "Nearest to the guest are 3 C at 2.00 to 2.20 Å and 3 Si at 2.18 to 2.37 Å."}, "r2SCAN_as_relaxed_by_sites_in_the_supercell_eV": {"96": 1.15, "400": 0.9, "96, for the larger cell's form and saddle": 1.17}, "structures": {"about": "The cells are the host's r²SCAN ones. The atoms are those within 4.5 Å of the guest, in Å from it, as r²SCAN relaxed them. The saddle needn't lie beside the lowest form.", "space_group": "P6_3mc (186)", "conventional_cell_ang": [[3.078, 0.0, 0.0], [-1.539, 2.665, 0.0], [0.0, 0.0, 10.077]], "supercell_ang": [[15.388, 0.0, 0.0], [-7.694, 13.326, 0.0], [0.0, 0.0, 20.153]], "lowest_form": ["Au 0.00 0.00 0.00", "C 0.67 0.39 1.78", "C -1.18 -0.68 -1.53", "Si 0.89 0.51 -1.86", "Si 0.65 -1.47 1.97", "Si -0.95 1.30 1.97", "Si -0.97 -2.38 -0.74", "Si -2.55 0.35 -0.74", "C -0.93 -2.32 1.20", "C -2.47 0.36 1.20", "C 2.33 -0.56 -1.54", "C 0.68 2.30 -1.54", "Si 2.22 1.28 1.91", "Si 2.16 -2.29 -0.73", "Si -0.91 3.02 -0.73", "C 2.16 -2.29 1.17", "C -0.90 3.02 1.17", "Si -2.47 -1.42 1.83", "C 0.62 -3.18 -1.36", "C -2.45 2.13 -1.36", "Si -1.02 -0.59 -3.34", "Si 3.74 0.38 -0.74", "Si 2.20 3.06 -0.74", "C 0.66 0.38 -3.78", "C 3.69 0.37 1.16", "C 2.16 3.02 1.16", "C 0.63 -1.48 3.82", "C -0.97 1.28 3.82", "Si 2.36 -0.63 -3.39", "Si 0.64 2.36 -3.39", "C -2.49 -3.24 -1.35", "C -4.06 -0.53 -1.35", "Si 3.70 -1.41 1.81", "Si 0.63 3.91 1.81", "Si 0.63 0.36 4.33"], "highest_saddle": ["Au 0.00 0.00 0.00", "C -1.03 1.32 1.10", "C 1.00 -1.74 0.47", "Si -1.34 -0.47 1.65", "C 0.79 0.23 -2.05", "Si -0.90 1.19 -1.70", "Si 0.81 -1.72 -1.41", "C 2.21 1.15 0.64", "Si 0.66 2.11 1.41", "Si 2.32 -0.69 1.26", "Si 2.27 1.17 -1.30", "C -2.52 -1.52 0.68", "Si -2.38 -1.51 -1.24", "C -2.45 0.25 -1.95", "C -0.85 -2.43 -1.91", "C -0.92 -0.65 3.36", "Si -2.56 2.15 1.33", "Si 0.68 -3.34 1.25", "C -0.87 2.98 -1.93", "C 2.20 -0.64 3.15", "C 0.69 2.05 3.26", "C 0.65 3.82 0.64", "C 2.33 -2.49 -1.99", "Si 0.71 0.23 -3.89", "Si 0.68 3.81 -1.25", "Si -0.90 1.20 3.84", "C 2.22 2.93 -1.89", "Si 0.67 -1.54 3.80", "C 3.84 -1.54 0.62", "C -4.00 1.16 0.64", "C 3.78 0.24 -1.90", "Si -4.05 -0.62 1.29", "Si 3.80 -1.54 -1.27", "Si -2.43 -3.30 1.29", "C -0.89 -4.17 0.63", "Si -3.97 1.16 -1.26", "Si 3.75 2.04 1.27", "Si -0.87 -4.20 -1.26"]}, "warnings_in_any_run_including_those_set_aside": {"cutoff_below_recommended": "The cutoff of 420 eV is below the recommended 500 eV.", "lost_moment": "An atom or the cell lost its initial magnetic moment.", "neb_end_point": "The first end point has a residual force of 0.0992 eV/Å, so the barrier from this end point is underestimated.", "barrier_in_doubt": "The path is highest at an end point, so it has no barrier, to the accuracy of force_tolerance."}, "run_times": ["a first look at one charge, with several r²SCAN relaxations side by side, in our DFT code (97 atoms): 220 s on 16 vCPUs (AMD EPYC).", "a stretch of the search, which is many r²SCAN relaxations and elastic bands, in our DFT code, 5 runs (97 to 401 atoms): 3,071 to 6,867 s each on 16 vCPUs (AMD EPYC).", "r²SCAN single point, in our DFT code, 2 runs (97 atoms): 15 to 17 s each on 16 vCPUs (AMD EPYC).", "r²SCAN single point, at the higher cutoff and on the finer mesh, in our DFT code, 7 runs (401 atoms): 295 to 383 s each on 16 vCPUs (AMD EPYC).", "relaxations in r²SCAN and then in HSE06, in our DFT code, 2 runs (97 atoms): 47 to 71 s each on 16 vCPUs (AMD EPYC).", "elastic bands in r²SCAN and then in HSE06, with their ends' relaxations, in our DFT code, 5 runs (97 atoms): 283 to 396 s each on 16 vCPUs (AMD EPYC).", "HSE06 single point, in our DFT code (97 atoms): 33 s on 16 vCPUs (AMD EPYC).", "r²SCAN single points that test a closed shell against spin-polarised states, in our DFT code (401 atoms): 432 s on 16 vCPUs (AMD EPYC).", "r²SCAN and HSE06 single points that test a closed shell against spin-polarised states, in our DFT code, 2 runs (97 atoms): 115 to 132 s each on 16 vCPUs (AMD EPYC)."]}